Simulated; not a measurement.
{"formula": "CuInZrSeS2", "space_group": "Cmcm", "property": "dielectric response", "method": {"name": "r²SCAN perturbation theory, at 0 K", "program": "dft", "known_error": "In our tests against measurements, in r²SCAN, electronic permittivities over 5, in transition metals' compounds, were typically 16% too high (12 crystals), and static ones over 40 were from 6 to 130% too high, the largest worst (8, mostly measured at room temperature)."}, "notes": ["In our tests on crystals that have gaps under 1.5 eV and no Pb or Bi, the electronic permittivity was up to 40% off.", "Our six compounds of Cu had electronic permittivities 15 to 38% too high.", "The indices and the reflectance, at normal incidence, hold well below the gap and above the vibrations, and the polarisability is by Clausius and Mossotti's relation. A single permittivity is a mean over directions, and the single index and the reflectance follow from the mean electronic permittivity. The principal indices are listed lowest first, and the birefringence is their spread.", "Tensors have x along a and y in the plane of a and b, and a Born tensor is that of the atom at its site's listed position, with a row for each direction of the field.", "The listed frequencies are harmonic, at Γ and transverse, with each degenerate set given once. Stability away from Γ wasn't calculated.", "The remaining notes are on the crystal's structure and ground state.", "r²SCAN puts Cu's and Ag's filled d levels too high, so such a compound's gap is typically 0.6 to 1.1 eV too narrow, and can close."], "caution": "Some of these results are doubtful; see the notes after them.", "structure": {"cell": {"a": 3.74, "b": 14.302, "c": 10.024}, "sites": [["Cu", "4c", 0, 0.464, 0.25], ["In", "4c", 0, 0.7577, 0.25], ["Zr", "4a", 0, 0, 0], ["Se", "4c", 0, 0.0745, 0.25], ["S", "8f", 0, 0.3806, 0.0572]], "relaxed_in": "r²SCAN", "starting_structure": "a calculated one from the Open Quantum Materials Database"}, "values": {"static_permittivity": 67.1, "electronic_permittivity": 11.4, "ionic_permittivity": 55.6, "refractive_index": 3.38, "principal_refractive_indices": [3.178, 3.427, 3.535], "birefringence": 0.357, "reflectance_below_the_gap": 0.296, "electronic_polarisability_Å3_per_formula_unit": 24.9, "static_permittivity_tensor": [[75.4, 0, 0], [0, 39.2, 0], [0, 0, 86.7]], "electronic_permittivity_tensor": [[11.7, 0, 0], [0, 10.1, 0], [0, 0, 12.5]], "born_charges_e": [{"site": "Cu", "mean": -0.06, "tensor": [[0.16, 0, 0], [0, 0.27, 0], [0, 0, -0.61]]}, {"site": "In", "mean": 2.67, "tensor": [[2.43, 0, 0], [0, 3.81, 0], [0, 0, 1.78]]}, {"site": "Zr", "mean": 6.09, "tensor": [[7.08, 0, 0], [0, 2.99, 1.11], [0, -0.03, 8.21]]}, {"site": "Se", "mean": -2.81, "tensor": [[-1.53, 0, 0], [0, -2.09, 0], [0, 0, -4.8]]}, {"site": "S", "mean": -2.95, "tensor": [[-4.07, 0, 0], [0, -2.48, 0.31], [0, 1.06, -2.29]]}], "infrared_active_frequencies_cm-1": [19, 27, 58, 71, 75, 87, 109, 143, 154, 161, 171, 201, 240, 272, 296, 297], "permittivity_that_each_adds": [6.99, 10.8, 8.79, 1.09, 11.4, 3.25, 0.13, 9.13, 2.72, 0.07, 0.17, 0.19, 0.4, 0.13, 0.38, 0.0], "other_optical_frequencies_cm-1": [23, 44, 47, 66, 71, 77, 110, 147, 162, 182, 184, 221, 222, 256, 262, 297, 301], "highest_polar_longitudinal_frequency_cm-1": 317}, "ground_state": {"method": "r²SCAN", "program": "dft", "energy_above_hull_meV_per_atom": 82, "magnetic_order": "none"}, "notes_on_the_results": {"notes": ["The least direct gap is only 0.71 eV in r²SCAN, whose gaps are usually too narrow, so the electronic permittivity and the figures that grow with it may be too large. In our tests r²SCAN's ε∞ was 7% above measurement in GaAs, but 29% in Cu₂O, whose band edge has d states.", "Of the 55.6 that the ions add to the mean permittivity, 11.4 comes from the vibration at 75 cm⁻¹ (kinetic energy 52% Zr, 31% S and 14% Cu), 10.8 from that at 27 cm⁻¹ (70% In and 15% Zr) and 9.13 from that at 143 cm⁻¹ (56% S and 35% Zr). The lowest vibration that adds 0.1 or more is at 19 cm⁻¹ (68% In and 12% Zr), and adds 6.99. The polar vibrations' mean frequency, weighted by what each adds and taken over inverse squares, is 37 cm⁻¹.", "The lowest optical vibration's kinetic energy is 68% In and 12% Zr, and the highest one's 84% S and 15% Cu.", "The lowest frequency is too near zero to tell whether the crystal would distort, since for such a vibration a real one under 20 cm⁻¹ can't be told from an imaginary one.", "The structure's symmetry forbids piezoelectricity."]}, "run_times": {"this_property": ["r²SCAN DFPT Γ-point phonons, permittivity and Born charges with their ground state (12 atoms, 144 k-points, further k-points of its own for the field's response): 3.8 min on 16 vCPUs (Intel Xeon).", "r²SCAN DFPT Γ-point phonons with their ground state (12 atoms, 648 k-points): 4.7 min on 16 vCPUs (Intel Xeon).", "Together these used 2.3 vCPU-hours."]}}